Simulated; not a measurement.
{"step": "SiH2F2* → SiHF2* + H*", "face": "W(110)", "about": "Part of a network of reactions for the thermal atomic layer deposition of W on itself. The slab was cut from the crystal at rev-vdW-DF2's lattice (a = 3.172 Å), and is 6.7 Å thick, with its lowest 50% of atoms held. In rev-vdW-DF2's tests of this slab with Cl, CO and an adatom, a finer k-mesh than the energies' moved an energy of adsorption by up to 0.04 eV (2.1%), a wider cell (where the site was the same) by 0.010 eV (0.5%), and more held layers by 0.02 eV (0.8%), where the percentages are of those energies' mean size.", "method": "Plane-wave PAW DFT in our DFT code. rev-vdW-DF2 made the structures and vibrations, from starts that learned potentials proposed, and r²SCAN+rVV10, optB88-vdW and RPBE are single points on those structures. optB88-vdW is close kin to rev-vdW-DF2, so their agreement shows little, and RPBE has no dispersion, so it binds large fragments too weakly. A star marks what is adsorbed. Each fragment is alone in its cell on a clean face, where a film that grows is crowded and rough. Energies are electronic, with no zero-point energy unless they say so. The slab is W64, with its lowest 32 atoms held, in a cell of 1.14 nm² by 22.5 Å, with a dipole correction. Its k-mesh is 3×3 for structures and 3×3 for energies, which are extrapolated from a Gaussian smearing of 0.2 eV. Each energy had a search for lower electronic states. rev-vdW-DF2's also tested for a magnet, and the other methods have spin only where it found one. Wavenumbers are with the slab held still, so by the reduced mass the stretch of a bond to one of its atoms is too low, by up to about half where that atom is much the lighter. Reactants and products are each at their lowest found, and apart, from runs that aren't among those timed here. For a metal complex that any cycle doses, a whole silane, H2, O2, O3 and N2O, that is only among the forms in which it lands from the gas. Free molecules and solids were relaxed in rev-vdW-DF2 too, in cells and meshes of their own, and each method has one cutoff for them and the slab. Atoms count as bonded within 1.22 times the sum of their covalent radii plus 0.1 Å, and hollows of different stacking aren't told apart.", "search": "The learned potential PET-MAD began 18 scans and 40 guesses with the bonds half made, and refined the lowest, which it also tried at 24 other places. Another learned potential climbed from 32 copies of the lowest tops. DFT tried 3 of the lowest paths, and a lower one may exist. Moves between sites and conformers are taken to be faster than the step. One calculator jumped between all these structures, which is the likely cause of any warning on its trajectory's energy.", "known_errors": ["Against 15 barriers of small molecules on Ru, Rh, Ir and NiAl, derived from measurements (three are those of functionals that match molecular beams, one of them RPBE), the mean absolute error was 0.41 eV (46% of the mean size) in rev-vdW-DF2, 0.50 (55%) in r²SCAN+rVV10, 0.35 (39%) in optB88-vdW and 0.16 (18%) in RPBE. On average rev-vdW-DF2 put the 7 from the gas 0.56 eV (77%) too low, the 5 splittings on the surface 0.29 eV (31%) too low and the 3 recombinations 0.28 eV (22%) too high. In rev-vdW-DF2, 29 differences between them of over 0.2 eV (0.87 on average) were 58% off, and 86% had the right sign. So rev-vdW-DF2 missed our pass mark (0.2 eV and 25%, with differences under 50% off and 85% right in sign). RPBE met it. Trends between faces are barely tested. No measured case had a halogen, a precursor or a large ligand, or was on Mo or a silicide.", "A random 162 steps were searched again on PET-MAD alone, about three times as hard and from another seed. In rev-vdW-DF2 its top was over 0.1 eV lower (about 14% of a typical barrier) in 24, and that much higher in 11. Only 10 of the lower ones were converged saddles that lead to the products, and those were at most 0.5 eV lower.", "As a test of the program alone, VASP made r²SCAN+rVV10 single points on the same structures for 1099 steps of smaller fragments without spin. Its barriers differed from our DFT code's by a mean 0.004 eV (0.6% of their mean size), and by at most 0.03."], "outcome": "The top is a saddle that was converged on DFT's forces, with a negative curvature along its mode. DFT relaxations from its two sides gave the structures before and after it. Those could stop at 0.05 eV/Å, so either may be a shelf and no true minimum.", "top_above_the_reactants_eV": {"rev-vdW-DF2": 0.06, "r²SCAN+rVV10": 0.04, "optB88-vdW": 0.09, "RPBE": 0.14, "range": "0.10 eV, of values near zero (0.05 eV without RPBE)"}, "top_above_the_free_molecule_eV": {"rev-vdW-DF2": -2.21, "r²SCAN+rVV10": -2.68, "optB88-vdW": -2.04, "RPBE": -1.55, "range": "1.13 eV, 53% of their mean size (0.64 eV without RPBE)", "signs": "agree"}, "reaction_energy_eV": {"rev-vdW-DF2": -0.17, "r²SCAN+rVV10": -0.21, "optB88-vdW": -0.14, "RPBE": -0.1, "range": "0.11 eV, 71% of their mean size (0.07 eV without RPBE)", "signs": "agree"}, "rates": {"about": "By transition-state theory, at kT/h over the highest in free energy of the top and the two sides, with no tunnelling, diffusion or count of equivalent paths. Where two fragments meet, a constant is per site, and is to be multiplied by both coverages. The adsorbate's atoms vibrate harmonically on a rigid slab, with imaginary modes and those under 50 cm⁻¹ raised to that, which understates the entropy of what is loosely bound.", "°C": [200, 300, 400], "forward": {"rev-vdW-DF2_zero_point_change_to_the_top_eV": -0.05, "rev-vdW-DF2_prefactor_over_the_top_at_300_°C_per_s": "4.9e+12", "log10_rate_constant_per_s": {"rev-vdW-DF2": [12.5, 12.6, 12.7], "r²SCAN+rVV10": [12.8, 12.8, 12.9], "optB88-vdW": [12.3, 12.4, 12.5], "RPBE": [11.7, 11.9, 12.1], "range": [1.1, 0.9, 0.8], "range_without_RPBE": [0.5, 0.4, 0.4]}}, "backward": {"rev-vdW-DF2_zero_point_change_to_the_top_eV": -0.02, "rev-vdW-DF2_prefactor_over_the_top_at_300_°C_per_s": "6.6e+12", "log10_rate_constant_per_s": {"rev-vdW-DF2": [10.6, 11.0, 11.3], "r²SCAN+rVV10": [10.3, 10.8, 11.2], "optB88-vdW": [10.6, 11.0, 11.3], "RPBE": [10.4, 10.9, 11.2], "range": [0.3, 0.2, 0.1], "range_without_RPBE": [0.3, 0.2, 0.1]}}, "from_the_gas": {"about": "Of an ideal gas that is trapped at every collision, and then either leaves or takes this step, on 15 sites a nm².", "collisions_per_site_and_s_at_10_Pa": [9800.0, 8900.0, 8200.0], "log10_chance_per_collision": {"rev-vdW-DF2": [0.0, 0.0, 0.0], "r²SCAN+rVV10": [0.0, 0.0, 0.0], "optB88-vdW": [0.0, 0.0, 0.0], "RPBE": [0.0, 0.0, 0.0], "range": [0.0, 0.0, 0.0], "range_without_RPBE": [0.0, 0.0, 0.0]}}}, "in_rev-vdW-DF2": {"apart": {"SiH2F2*": "Si to 4 W; H to 1 W (×2)", "SiHF2*": "F to 1 W; Si to 4 W; H to 1 W", "H*": "H to 3 W"}, "along_the_path": {"before": {"eV_against_the_top_on_the_structures_mesh": -0.05, "parting_Si2–H3_Å": 1.74, "bonded": "Si to 4 W; H to 1 W (×2)"}, "top": {"eV_against_the_top_on_the_structures_mesh": 0.0, "parting_Si2–H3_Å": 1.99, "bonded": "F to 1 W; Si to 3 W; H to 1 W (×2)"}, "after": {"eV_against_the_top_on_the_structures_mesh": -0.25, "parting_Si2–H3_Å": 3.25, "bonded": "F to 1 W; Si to 3 W; H to 3 W; H to 1 W"}}, "at_the_top": {"bonds_to_the_slab_Å": {"F1–W(s)": [2.46], "Si2–W(s)": [2.49, 2.56, 2.85], "H3–W(s)": [1.8], "H4–W(s)": [1.84]}, "own_bonds_Å": {"F1–Si2": 1.69, "Si2–H4": 1.71, "Si2–F5": 1.6}, "bader_charge_e": -0.8, "bader_charges_e": {"F1": -0.85, "Si2": 1.81, "H3": -0.36, "H4": -0.55, "F5": -0.85}, "work_function_eV": {"clean": 5.02, "with_it": 5.29}, "d_band_centre_of_the_bonded_atoms_when_clean_eV": 0.0, "largest_move_of_a_slab_atom_Å": 0.09, "wavenumbers_cm-1": "481i 73 126 167 177 206 298 355 500 603 650 859 1154 1577 1690", "structure_Å": "F1 0.00 0.00 2.44; Si2 1.37 -0.88 1.98; H3 2.10 0.94 1.67; H4 0.49 -2.34 1.88; F5 2.02 -1.18 3.41; W(s) -0.37 0.25 0.02; W(s) 0.63 -2.40 0.05; W(s) 2.48 0.24 0.06"}}, "doubts": ["Some of these results are doubtful; see the notes after them."], "notes_on_the_results": {"doubts": ["On PET-MAD the molecule broke as it landed in 40 of 112 tries, so it probably also has a faster way to split than this one."]}, "run_times": ["a search for a fragment's poses with the learned potential PET-MAD (69 atoms): 509 s on 16 vCPUs (AMD EPYC).", "a search for a step's saddles with the learned potential PET-MAD (69 atoms): 283 s on 16 vCPUs (AMD EPYC).", "rev-vdW-DF2 search for a saddle and its ends in our DFT code, with the learned potential PET-MAD choosing the steps (69 atoms): 1,442 s on 16 vCPUs (Intel Xeon).", "rev-vdW-DF2 relaxation of a slab in our DFT code (64 atoms): 78 s on 16 vCPUs (Intel Xeon).", "rev-vdW-DF2 single point on a slab in our DFT code, with a search for lower electronic states, 3 runs (64 to 69 atoms): 35 to 337 s each on 16 vCPUs (AMD EPYC).", "r²SCAN+rVV10 single point on a slab in our DFT code, with a search for lower electronic states, 2 runs (64 to 69 atoms): 156 to 196 s each on 16 vCPUs (AMD EPYC, Intel Xeon).", "optB88-vdW single point on a slab in our DFT code, with a search for lower electronic states, 2 runs (64 to 69 atoms): 75 to 193 s each on 16 vCPUs (AMD EPYC, Intel Xeon).", "RPBE single point on a slab in our DFT code, with a search for lower electronic states, 2 runs (64 to 69 atoms): 36 to 44 s each on 16 vCPUs (AMD EPYC).", "searches for saddles and their ends with a learned potential, and not DFT (69 atoms): 17 s on one shared H100.", "rev-vdW-DF2 force constants of an adsorbate by finite differences in our DFT code (69 atoms): 2,217 s on 16 vCPUs (Intel Xeon)."]}